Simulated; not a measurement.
{"formula": "Mg2CrWO6", "space_group": "P1", "property": "band gap", "method": {"name": "HSE06, without phonons or spin–orbit coupling", "program": "dft", "known_error": "In our tests on 44 magnetic insulators of 3d metals, HSE06 missed the measured gap, mostly an edge of absorption, by 0.7 eV on average, and was usually too wide."}, "notes": ["Whether the gap is direct is judged in the zone of the magnetic cell, which is twice as large as the crystal's primitive cell and folds its bands.", "Spin–orbit coupling, which is left out, may change this gap.", "An atomic sphere holds only a third to three quarters of a 4d or 5d ion's spin.", "The remaining notes are on the crystal's structure and ground state.", "The gap in r²SCAN+U may be too narrow, but a U on Mo or W can also open a gap in a crystal that is really a metal.", "The magnetic orders were compared without spin–orbit coupling, which is strong on W, and can change which is lowest.", "r²SCAN+U can choose the wrong magnetic order, or give one to a crystal that really has none.", "With a U, an order of the d orbitals can distort a crystal far more than it really does."], "caution": "Some of these results are doubtful; see the notes after them.", "structure": {"cell": {"a": 5.072, "b": 5.123, "c": 5.424, "alpha": 62.14, "beta": 62.71, "gamma": 60.4}, "sites": [["Mg", "1a", 0, 0, 0], ["Mg", "1a", 0.4967, 0.5067, 0.5056], ["Cr", "1a", 0.7886, 0.8001, 0.623], ["W", "1a", 0.2874, 0.3006, 0.1241], ["O", "1a", 0.0689, 0.4156, 0.8451], ["O", "1a", 0.1731, 0.9177, 0.3384], ["O", "1a", 0.4036, 0.6849, 0.8377], ["O", "1a", 0.5516, 0.1864, 0.3415], ["O", "1a", 0.6727, 0.0846, 0.8344], ["O", "1a", 0.9048, 0.5843, 0.333]], "relaxed_in": "r²SCAN+U (U = 1 eV on Cr and 3 eV on W)", "starting_structure": "a calculated one from the Materials Project"}, "values": {"band_gap_eV": 1.32, "gap_type": "indirect", "least_direct_gap_eV": 1.37, "band_gap_with_spin_orbit_eV": null, "sizes_of_the_largest_moments_within_atomic_spheres_μB": {"Cr": 2.48, "W": 0.39}}, "ground_state": {"method": "r²SCAN+U", "program": "dft", "energy_above_hull_meV_per_atom": 82, "band_gap_eV": 1.32, "band_gap_with_spin_orbit_eV": 1.29, "magnetic_order": "antiferromagnetic"}, "notes_on_the_results": {"notes": ["HSE06 can hold up moments and open a false gap in a compound of a 4d or 5d metal that is really a metal, as many ruthenates and molybdates are.", "HSE06 with spin–orbit coupling isn't set up here for magnets. The change that the coupling makes in r²SCAN+U would leave a gap of 1.29 eV, but what it does to this partly filled shell there needn't hold in HSE06.", "The remaining notes are on the crystal's structure and ground state.", "The crystal's relaxation began in space group R3 with 10 atoms in the primitive cell, and didn't keep that symmetry.", "Learned potentials relaxed some other structures of this formula and put them higher, and DFT didn't calculate them, so one may still be lower.", "The lowest calculated mixture of competing phases rests on the fitted energy of W, with which that metal's compounds are usually off by 0.1 eV for each of its atoms, and seldom by over 0.3. Alloys and other metal-rich compounds of W are left out in r²SCAN+U, and one of them might lower the mixture."]}, "run_times": {"this_property": ["HSE06 single point with band energies, 2 runs (20 atoms, 32 k-points, bands at 1 k-point, spin-polarised): 41 to 44 s each on 16 vCPUs (AMD EPYC).", "PBEsol+U single point, 2 runs (20 atoms, 18 k-points, spin-polarised): 9 to 11 s each on 4 vCPUs (AMD EPYC).", "PBEsol+U search for the lowest filling of the orbitals (20 atoms, 18 k-points, spin-polarised, light settings): 63 s on 4 vCPUs (AMD EPYC).", "Together these used 28 vCPU-minutes."]}}